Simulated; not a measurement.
{"molecule": "TeMe(NHMe)", "what": "The cross section and rate for the ionisation of methyl(methylamido)tellurium by electrons, with its polarisability, in the gas", "formula": "C2H7NTe", "ligands": {"Me": "methyl", "NHMe": "methylamido"}, "about": "Each species is calculated as one molecule in vacuum, in its lowest form found. Molecules are chosen to fill series, and some have never been made.", "series": ["The ions of MMe(NHMe), in the gas", "The ions of Te(NHMe)X, in the gas", "The ions of TeMeX, in the gas", "The ions of TeMe₂₋ₙ(NHMe)ₙ, in the gas"], "method": {"structure": "The lowest form found of the neutral, a singlet, from starts that the learned potential OrbMol-v2 proposed. It was relaxed in ωB97X-D3(BJ), in PySCF.", "cross_section": "The binary-encounter-Bethe (BEB) model of Kim and Rudd (Phys. Rev. A 50, 3954), a formula with no fitted constant, on the binding and kinetic energies of Hartree–Fock orbitals from PySCF 2.15.1. Those are in def2-TZVP. The level with the largest share (93%) of the orbital that ωB97X-D3(BJ)'s ion lacks is moved to ωB97M-V's vertical ionisation energy, as is any that lies above that, and the others keep Hartree–Fock's energies, which are often too deep. The rates depend strongly on those levels, so they're rougher than the peak. It's the total over all the ions that a collision gives, but leaves out excitation followed by autoionisation. Orbitals of like energies are listed together. Atoms beyond Ne have that basis uncontracted, and SBKJC core potentials, after Huo and Kim (Chem. Phys. Lett. 319, 576). Ionisation from those cores is left out.", "on_G₀W₀'s_levels": "The same sum, on ωB97X-D3(BJ)'s orbitals in that basis, with their binding energies from PySCF's G₀W₀ (density-fitted, by analytic continuation), and with no level moved. Each estimates a band of the photoelectron spectrum, without spin–orbit coupling, though beyond about 20 eV a real band often breaks up into satellites. Levels that DFT puts deeper than 40 eV only keep DFT's energies, and are marked so. A level's make-up is Löwdin's, in the free atoms' orbitals.", "dipole_and_polarisability": "ωB97M-V without its VV10 term, in PySCF, with all electrons in x2c-TZVPPall and diffuse functions. The polarisability is the electronic part alone, from the dipole in small static fields."}, "checks_against_measurements": ["On 13 measured peak cross sections of main-group molecules (etchants, CO2 and halides of Si, Ga, Ge and Sn), BEB on Hartree–Fock's levels is off by a mean of 1.54 Å² (20.6%), and it misses the limits that were set beforehand (20% in values, 50% in their differences, and 85% of those with the right sign). Its mean signed error is -9.8%, and its largest is 3.71 Å². Its differences between related molecules are 38% off, and 10 of the 11 that are clearly not zero have the right sign. On those 13, BEB on G₀W₀'s levels is off by 22.7%, and misses the limits too. On 7 more (alcohols, oxides of nitrogen and C2H2), which are too few to judge, the two are off by 12.5% and 20.6%, or 16.1% and 19.5% with a rough value for SiMe4.", "The rates, and the cross sections away from the peak, aren't checked.", "On 240 measured photoelectron bands up to 20 eV, of 50 small closed-shell molecules with no metal (matched in order), G₀W₀ is off by a mean of 0.24 eV (1.6%) and at most 1.0 eV, which passes the limit of 3% that was set beforehand. On 58 measured first bands of closed shells, many with heavy atoms, G₀W₀ is off by a mean of 0.15 eV (1.3%) and at most 0.5 eV, which passes the limit of 3% that was set beforehand. Radicals' aren't checked.", "On 16 measured polarisabilities (of hydrides, halides, three metallocenes and OsO4), ωB97M-V is off by a mean of 0.31 Å³ (3.6%), which passes the limit of 6% that was set beforehand, as do its trends. It had no case like this one, so this counts as unchecked."], "vertical_ionisation_energy_eV": {"ωB97M-V": 7.98, "PBE0-D3(BJ)": 7.9, "r²SCAN-D4": 7.84, "B2GP-PLYP-D3(BJ)": 7.93, "CCSD(T)": 8.0}, "Hartree–Fock_orbitals_[binding_eV,kinetic_eV,electrons]": [[7.9, 13.5, 2, "moved to the ionisation energy"], [10.1, 37.1, 2], [11.1, 25.7, 2], [13.3, 31.2, 2], [15.3, 30.0, 4], [15.7, 25.5, 2], [16.3, 25.0, 2], [17.3, 31.9, 2], [20.7, 20.7, 2], [24.5, 36.5, 2], [26.2, 30.1, 2], [31.8, 45.6, 2], [306.0, 436.0, 4], [423.2, 602.0, 2]], "BEB_cross_section_Å²": {"8 eV": 0.00687, "10 eV": 0.74, "12 eV": 1.72, "15 eV": 3.25, "20 eV": 6.11, "30 eV": 10.0, "50 eV": 12.9, "70 eV": 13.3, "100 eV": 12.6, "200 eV": 9.63, "500 eV": 5.5, "1000 eV": 3.3}, "its_peak": {"eV": 66, "Å²": 13.3}, "BEB_rate_coefficient_for_Maxwellian_electrons_m³_per_s": {"kT = 2 eV": {"value": 8.9e-16, "with_the_methods'_highest_and_lowest_ionisation_energies": [8.7e-16, 9.6e-16]}, "kT = 3 eV": {"value": 5.1e-15, "with_the_methods'_highest_and_lowest_ionisation_energies": [5e-15, 5.3e-15]}, "kT = 5 eV": {"value": 2.5e-14, "with_the_methods'_highest_and_lowest_ionisation_energies": [2.5e-14, 2.6e-14]}, "kT = 10 eV": {"value": 1.1e-13, "with_the_methods'_highest_and_lowest_ionisation_energies": [1.1e-13, 1.1e-13]}}, "on_G₀W₀'s_levels": {"G₀W₀_levels_[binding_eV,kinetic_eV,electrons,make-up]": [[7.9, 14.2, 2, "94% Te 5p"], [9.2, 41.6, 2, "65% N 2p"], [10.7, 24.2, 2, "44% Te 5p"], [12.5, 30.9, 2, "34% C 2p, 24% N 2p"], [14.3, 30.4, 4, "50% C 2p, 29% H 1s"], [14.6, 26.0, 2, "57% C 2p, 34% H 1s"], [15.2, 25.3, 2, "53% C 2p, 28% H 1s"], [16.0, 32.5, 2, "35% N 2p, 33% C 2p"], [18.6, 23.1, 2, "44% Te 5s"], [21.8, 37.0, 2, "34% C 2s, 33% H 1s"], [22.9, 29.5, 2, "46% C 2s, 32% H 1s"], [27.2, 45.7, 2, "49% N 2s"], [279.9, 435.5, 4, "99% C 1s", "DFT's"], [392.0, 601.5, 2, "100% N 1s", "DFT's"]], "BEB_cross_section_Å²": {"8 eV": 0.041, "10 eV": 0.887, "12 eV": 1.98, "15 eV": 3.76, "20 eV": 7.08, "30 eV": 11.4, "50 eV": 14.4, "70 eV": 14.7, "100 eV": 13.8, "200 eV": 10.5, "500 eV": 5.98, "1000 eV": 3.58}, "its_peak": {"eV": 64, "Å²": 14.7}, "BEB_rate_coefficient_for_Maxwellian_electrons_m³_per_s": {"kT = 2 eV": 1e-15, "kT = 3 eV": 5.9e-15, "kT = 5 eV": 2.9e-14, "kT = 10 eV": 1.2e-13}, "agreement": "Its first level, at 7.88 eV, is 1% below ωB97M-V's vertical ionisation energy. Its peak is 11% above that on Hartree–Fock's levels, and its rate at kT = 3 eV is 16% above theirs."}, "in_ωB97M-V": {"dipole_moment_D": 1.78, "mean_polarisability_Å³": 11.4}, "atoms_in_ωB97X-D3(BJ)_Å": "Te 0.000 0.000 0.000; C 0.210 2.115 -0.178; H 1.263 2.386 -0.227; H -0.279 2.621 0.653; H -0.279 2.406 -1.110; C 0.510 0.392 2.897; N 1.009 -0.287 1.707; H 0.564 1.488 2.846; H -0.535 0.113 3.052; H 1.082 0.064 3.770; H 1.999 -0.130 1.573", "run_times": ["ωB97X-D3(BJ) relaxations of a neutral species, with its vibrations, and its single points in four functionals and with spin–orbit coupling, and its ions at that structure, its Hartree–Fock orbitals and its dipole in small fields, in PySCF (11 atoms): 530 s on 4 vCPUs (AMD EPYC).", "ωB97X-D3(BJ) single points of a neutral and its cation, with the neutral's Hartree–Fock orbitals and G0W0 levels, in PySCF (11 atoms): 39 s on 4 vCPUs (AMD EPYC)."]}